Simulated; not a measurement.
{"formula": "Rb5Nb2S4Br9", "space_group": "Immm", "property": "spin–orbit splittings at the band edges", "method": {"name": "r²SCAN with spin–orbit coupling", "program": "dft", "known_error": "In our tests on 11 semiconductors with no atom heavier than tellurium, r²SCAN's split-off energies were typically 5% under the measured ones (in Carrier and Wei, arXiv:cond-mat/0403409), while its gaps are usually too narrow, and its spin splittings have had only one test against measurement (Sakano et al., arXiv:1205.3005)."}, "notes": ["The bands, and so the gap, were made self-consistent with spin–orbit coupling, with no atom moved.", "The crystal has an inversion, which with time reversal keeps every level twofold, so no band's spins are split.", "Coordinates of k are in the reciprocal axes of the conventional cell.", "The remaining notes are on the crystal's structure and ground state.", "The gap in r²SCAN+rVV10 is typically 20 to 30% too narrow, by our tests."], "structure": {"cell": {"a": 7.251, "b": 10.454, "c": 16.154}, "sites": [["Rb", "2a", 0, 0, 0], ["Rb", "8l", 0, 0.2774, 0.3393], ["Nb", "4j", 0.5, 0, 0.4107], ["S", "8n", 0.2448, 0.4037, 0], ["Br", "2b", 0, 0.5, 0.5], ["Br", "8l", 0, 0.2409, 0.1319], ["Br", "8m", 0.2512, 0, 0.2876]], "relaxed_in": "r²SCAN+rVV10", "starting_structure": "a guess, made by putting other elements into another crystal's structure, and relaxing or resizing it with learned potentials"}, "values": {"r²SCAN_gap_without_the_coupling_eV": 1.94, "r²SCAN_gap_with_the_coupling_eV": 1.93, "valence_top_at": "zone-boundary point k = (0.5, 0.5, 0.5)", "conduction_bottom_at": "near k = (0.5, 0.5, 0.08)", "valence_spin_splitting_meV": 0, "valence_spin_splitting_coefficient_α_eV_Å": 0, "conduction_spin_splitting_meV": 0, "conduction_spin_splitting_coefficient_α_eV_Å": 0}, "ground_state": {"method": "r²SCAN+rVV10", "program": "dft", "energy_above_hull_meV_per_atom": 0, "magnetic_order": "none"}, "notes_on_the_results": {"notes": ["Without the coupling, neither edge is a threefold level that lies clear of the other bands, so no split-off energy is given."]}, "run_times": {"this_property": ["r²SCAN single point, 2 runs (20 atoms): 16 s (24 k-points) and 27 s (72 k-points) on 4 vCPUs (Intel Xeon).", "r²SCAN single point with band energies, 2 runs (20 atoms, 24 k-points): 13 s (bands at 19 k-points) and 14 s (bands at 35 k-points) on 16 vCPUs (Intel Xeon).", "r²SCAN+SOC single point with band energies (20 atoms, 24 k-points, with a search for the band edges over many further k-points): 18 s on 16 vCPUs (AMD EPYC).", "Together these used 15 vCPU-minutes."]}}